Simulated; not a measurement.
{"formula": "PbAm2O2", "space_group": "I4/mmm", "property": "magnetic ground state among collinear orders", "method": {"name": "r²SCAN", "program": "dft", "known_error": "On compounds of Ce, Yb and the actinides in our tests, it told rightly whether a magnet has a net moment or is an antiferromagnet in 29 of 41, and gave moments to 30 of 43 that have no magnetic order."}, "notes": ["The moments are spins alone, and a site's is that within a sphere whose radius is about 0.4 of its atom's shortest bond.", "The values with spin–orbit coupling rest on a further run, with no atom moved and the spins started along c. All the others leave it out.", "The polarisation is averaged over about 0.1 eV.", "Nearly all the compounds of Am from which the hull is built are copies of like elements' compounds, so a missing competing phase is likelier than usual.", "A partly filled 5f shell has several states in r²SCAN, and a calculation can end in one that is up to 0.1 eV per atom above the lowest, with another gap and another ranking of the magnetic orders. In our tests, r²SCAN's volumes for metals with moments on americium ran from 4 to 15% too large. In our tests against measurement, r²SCAN bound trivalent americium too weakly, by about 0.8 eV for each Am atom, and tetravalent by 0.4. So it can make americium divalent where it really isn't.", "The moments on americium are the spins alone, without the orbital moment. In trivalent americium, the usual kind, the orbital moment cancels the spin, so americium may really have no moment.", "DFT can miss strong correlation in the 5f bands of americium, so the real states at the Fermi level may be quite different.", "Without a U, r²SCAN can turn an insulating oxide or halide with moments into a metal.", "r²SCAN can give a metal moments that are too large, or that the real one lacks, and can choose the wrong order."], "caution": "Some of these results are doubtful; see the notes after them.", "values": {"magnetic_order": "ferromagnetic", "kind_of_order_is_decided_in_this_method": true, "net_moment_μB_per_formula_unit": 11.81, "magnetisation_T": 1.27, "site_moments_μB": {"Pb": -0.27, "Am": 5.46, "O": -0.11}, "spin_polarisation_at_fermi_level_percent": 82, "with_spin_orbit": {"sizes_of_spin_moments_μB": {"Pb": 0.18, "Am": 5.25}, "net_spin_moment_μB_per_formula_unit": 11.61}, "without_it_on_the_same_k_points": {"sizes_of_spin_moments_μB": {"Pb": 0.26, "Am": 5.46}, "net_spin_moment_μB_per_formula_unit": 11.83}, "list_of_orders": [{"order": "parallel spins", "energy_meV_per_magnetic_atom": 0}, {"order": "spins opposed in none of the Am–Am pairs at 3.66 Å and all at 4.67 Å", "energy_meV_per_magnetic_atom": 7.8}, {"order": "spins opposed in 1/4 of the Am–Am pairs at 3.66 Å and half at 4.67 Å", "energy_meV_per_magnetic_atom": 49}, {"order": "spins opposed in all of the Am–Am pairs at 3.66 Å and all at 4.67 Å", "energy_meV_per_magnetic_atom": 55}]}, "structure": {"cell": {"a": 3.916, "c": 14.128}, "sites": [["Pb", "2a", 0, 0, 0], ["Am", "4e", 0, 0, 0.3348], ["O", "4d", 0, 0.5, 0.25]], "relaxed_in": "r²SCAN", "starting_structure": "a guess, made by putting other elements into another crystal's structure, with its cell estimated from like compounds, by learned potentials and a fit to DFT's volumes"}, "ground_state": {"method": "r²SCAN", "program": "dft", "energy_above_hull_meV_per_atom": 11}, "notes_on_the_results": {"notes": ["By their coarse meshes of k-points, the list's energies can be several meV off.", "This is the lowest state found from 13 collinear starts. The list's distances and energies, per Am, are from rougher runs with fewer k-points, on the structure relaxed from parallel spins. With the two compared states relaxed and with the full k-points, the best other state lies 6.5 meV per Am higher. The list leaves out further states, from +64 up.", "Spin–orbit coupling takes the ground state's density of states at the Fermi level from 0.77 to 1.27 per eV per atom. So large a change may come from a sharp peak, and is then unreliable."]}}